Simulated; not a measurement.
{"formula": "TaNi2Cu", "space_group": "Pmmn", "property": "relaxed structure and formation energy", "method": {"name": "r²SCAN", "program": "dft", "known_error": "On alloys and other crystals with few anions or none in our tests, it missed measured formation enthalpies by 0.05 eV per atom and volumes by 1.5% on average. Its competing phases and elements may have used any of our builds. Put on one zero, their energies agreed within 0.13 meV per atom in nine of ten, but about one magnetic run in fifty ended in another state."}, "notes": ["A learned potential took the relaxation's first steps, and DFT finished it. No distortion of lower symmetry was looked for, except any that an order of spins or orbitals brings, so the crystal may be unstable against one.", "The values with spin–orbit coupling rest on a further run, with no atom moved. All the others leave it out.", "The hull is built from a list of measured and predicted phases of these elements, in the same method. Most of those were relaxed by a learned potential and then loosely by DFT, which in a few left the potential's cell as it was.", "In our tests the cohesive energies of 22 transition metals missed by 0.4 eV per atom on average, and a compound carries its elements' errors in proportion.", "The states at the Fermi level are averaged over about 0.1 eV.", "The formation energy is relative to bcc Ta, ferromagnetic fcc Ni and fcc Cu.", "Our list of phases has no other structure of this formula, so none was compared."], "values": {"formation_energy_eV_per_atom": -0.21, "energy_above_hull_meV_per_atom": 33, "cohesive_energy_eV_per_atom": 5.5, "band_gap_eV": 0.0, "states_at_fermi_level_per_eV_per_atom": 0.53, "unenhanced_sommerfeld_coefficient_mJ_per_K2_per_mol_of_atoms": 1.25, "density_g_per_cm3": 12.2, "volume_Å3_per_atom": 12.31, "magnetic_order": "none", "formation_energy_with_spin_orbit_eV_per_atom": -0.214, "band_gap_with_spin_orbit_eV": 0.0, "states_at_fermi_level_with_spin_orbit_per_eV_per_atom": 0.51, "dimensions_of_bonding": 3, "is_polar": false, "nearest_neighbours_Å": {"Ni–Cu": 2.49, "Ta–Ni": 2.54}, "neighbours": {"Ta": "8 Ni (2 at 2.54, 2 at 2.59 and 4 at 2.61 Å) and 4 Cu (2 at 2.60 and 2 at 2.66 Å) [anticuboctahedron]", "Ni": "4 Cu (1 at 2.49, 2 at 2.59 and 1 at 2.63 Å), 4 Ta (1 at 2.54, 1 at 2.59 and 2 at 2.61 Å) and 4 Ni (1 at 2.58 and 3 at 2.62 Å) [anticuboctahedron]", "Cu": "8 Ni (2 at 2.49, 4 at 2.59 and 2 at 2.63 Å) and 4 Ta (2 at 2.60 and 2 at 2.66 Å) [anticuboctahedron]"}, "shortest_distances_of_other_pairs_Å": {"Ta–Ta": 3.67, "Cu–Cu": 3.76}, "lowest_mixture_of_other_formulas": [{"formula": "TaNi3", "space_group": "I4/mmm", "share_of_atoms": 0.6, "formation_energy_eV_per_atom": -0.341, "structure_is_from": "the Materials Project"}, {"formula": "Cu", "share_of_atoms": 0.25}, {"formula": "Ta2Ni", "space_group": "I4/mcm", "share_of_atoms": 0.15, "formation_energy_eV_per_atom": -0.253, "structure_is_from": "the Materials Project"}], "energy_above_that_mixture_meV_per_atom": 33}, "structure": {"origin_choice": 2, "cell": {"a": 4.293, "b": 5.196, "c": 4.416}, "sites": [["Ta", "2a", 0.25, 0.25, 0.1647], ["Ni", "4e", 0.25, 0.5017, 0.6709], ["Cu", "2b", 0.25, 0.75, 0.1899]], "relaxed_in": "r²SCAN", "before_relaxation": {"source": "a calculated one from the Alexandria database", "space_group": "Pmmn", "origin_choice": 2, "cell": {"a": 4.352, "b": 5.235, "c": 4.464}, "sites": [["Ta", "2a", 0.25, 0.25, 0.1638], ["Ni", "4e", 0.25, 0.5027, 0.6699], ["Cu", "2b", 0.25, 0.75, 0.186]]}}, "notes_on_the_results": {"notes": ["No lower state came from starting with parallel spins."]}, "run_times": {"relaxation_and_ground_state": ["The learned potential PET-OMat, first guess at the structure, which DFT may not use (8 atoms): 9 s on 4 vCPUs (AMD EPYC).", "r²SCAN single point, 5 runs (8 atoms): from 12 s (336 k-points, light settings) to 22 s (896 k-points) on 4 vCPUs (AMD EPYC), summing to 80 s.", "r²SCAN relaxation (8 atoms, 360 k-points, 5 steps): 10 s on 16 vCPUs (AMD EPYC).", "r²SCAN single point with band energies (8 atoms, 480 k-points, bands at 360 k-points): 11 s on 16 vCPUs (AMD EPYC).", "r²SCAN single point with density of states (8 atoms, 216 k-points, 1,728-point k-mesh for the density of states): 27 s on 4 vCPUs (AMD EPYC).", "r²SCAN+SOC single point with density of states (8 atoms, 216 k-points, 1,728-point k-mesh for the density of states): 29 s on 16 vCPUs (AMD EPYC).", "Together these used 21 vCPU-minutes."]}}